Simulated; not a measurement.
{"formula": "NiRh2", "space_group": "Pmmm", "property": "relaxed structure and formation energy", "method": {"name": "r²SCAN", "program": "dft", "known_error": "On magnetic metals in our tests, it missed measured formation enthalpies by 0.08 eV per atom and volumes by 2% on average. Its competing phases and elements may have used any of our builds. Put on one zero, their energies agreed within 0.13 meV per atom in nine of ten, but about one magnetic run in fifty ended in another state."}, "notes": ["A learned potential took the relaxation's first steps, and DFT finished it. No distortion of lower symmetry was looked for, except any that an order of spins or orbitals brings, so the crystal may be unstable against one.", "The hull is built from a list of measured and predicted phases of these elements, in the same method. Most of those were relaxed by a learned potential and then loosely by DFT, which in a few left the potential's cell as it was.", "In our tests the cohesive energies of 22 transition metals missed by 0.4 eV per atom on average, and a compound carries its elements' errors in proportion.", "The states at the Fermi level are averaged over about 0.1 eV.", "A label such as Rh1 counts that element's sites, in the structure's order.", "The formation energy is relative to ferromagnetic fcc Ni and fcc Rh.", "Our list of phases has no other structure of this formula, so none was compared.", "The calculation leaves out spin–orbit coupling, which is strong on Rh, and can change or remove the moments, and with them the order and any gap.", "r²SCAN can give a metal moments that are too large, or that the real one lacks, and can choose the wrong order."], "caution": "Some of these results are doubtful; see the notes after them.", "values": {"formation_energy_eV_per_atom": 0.037, "energy_above_hull_meV_per_atom": 38, "cohesive_energy_eV_per_atom": 5.14, "band_gap_eV": 0.0, "states_at_fermi_level_per_eV_per_atom": 1.13, "unenhanced_sommerfeld_coefficient_mJ_per_K2_per_mol_of_atoms": 2.67, "density_g_per_cm3": 11.37, "volume_Å3_per_atom": 12.88, "magnetic_order": "antiferromagnetic", "kind_of_order_is_decided_in_this_method": false, "net_moment_μB_per_formula_unit": 0.0, "dimensions_of_bonding": 3, "is_polar": false, "nearest_neighbours_Å": {"Ni–Ni": 2.53, "Rh–Rh": 2.58}, "neighbours": {"Ni": "3 Ni (1 at 2.53 and 2 at 2.65 Å) and 9 Rh (4 at 2.60, 4 at 2.63 and 1 at 2.68 Å) [cuboctahedron]", "Rh1": "10 Rh at 2.65 Å and 2 Ni at 2.68 Å [cuboctahedron]", "Rh2": "4 Rh (2 at 2.58 and 2 at 2.65 Å) and 8 Ni at 2.60 Å [cuboctahedron]", "Rh3": "8 Rh (1 at 2.58, 6 at 2.65 and 1 at 2.72 Å) and 4 Ni at 2.63 Å [cuboctahedron]"}, "lowest_mixture_of_other_formulas": [{"formula": "Rh", "share_of_atoms": 0.583}, {"formula": "Ni4Rh", "space_group": "I4/m", "share_of_atoms": 0.417, "formation_energy_eV_per_atom": -0.002, "structure_is_from": "Alexandria"}], "energy_above_that_mixture_meV_per_atom": 38}, "structure": {"cell": {"a": 2.651, "b": 3.696, "c": 7.887}, "sites": [["Ni", "2q", 0, 0, 0.3397], ["Rh", "1a", 0, 0, 0], ["Rh", "1h", 0.5, 0.5, 0.5], ["Rh", "2t", 0.5, 0.5, 0.1726]], "relaxed_in": "r²SCAN", "before_relaxation": {"source": "a calculated one from the Alexandria database", "space_group": "Pmmm", "cell": {"a": 2.691, "b": 3.701, "c": 7.994}, "sites": [["Ni", "2q", 0, 0, 0.3384], ["Rh", "1a", 0, 0, 0], ["Rh", "1h", 0.5, 0.5, 0.5], ["Rh", "2t", 0.5, 0.5, 0.1733]]}}, "notes_on_the_results": {"notes": ["The magnetic order is undecided, since the lowest states are too close to rank with confidence."]}, "run_times": {"relaxation_and_ground_state": ["The learned potential PET-OMat, first guess at the structure, which DFT may not use (6 atoms): 10 s on 4 vCPUs (AMD EPYC).", "r²SCAN single point, 18 runs: from 10 s (6 atoms, 420 k-points, light settings) to 61 s (12 atoms, 224 k-points, spin-polarised, light settings) on 4 vCPUs (Intel Xeon), summing to 9.0 min.", "r²SCAN single point, 6 runs (12 atoms, spin-polarised): from 12 s (240 k-points, light settings) to 57 s (560 k-points) on 16 vCPUs (Intel Xeon), summing to 2.5 min.", "r²SCAN relaxation, 3 runs (spin-polarised): from 17 s (12 atoms, 256 k-points, 6 steps) to 75 s (12 atoms, 560 k-points, 4 steps) on 16 vCPUs, summing to 1.8 min.", "r²SCAN single point, 2 runs (12 atoms, spin-polarised, light settings): 18 s (240 k-points) and 31 s (210 k-points) on 16 vCPUs.", "r²SCAN single point (12 atoms, 240 k-points, spin-polarised, light settings): 88 s on 4 vCPUs (Intel Xeon).", "r²SCAN single point with band energies (12 atoms, 560 k-points, bands at 268 k-points, spin-polarised): 26 s on 16 vCPUs (AMD EPYC).", "Together these used 2.2 vCPU-hours."]}}